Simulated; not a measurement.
{"film": "amorphous InGaZnO₄ of low density (5.24 g/cm³)", "defect": "an oxygen vacancy", "method": "Plane-wave PAW DFT in VASP 6.6.1, with the potentials In_d, Ga_d_GW, Zn, O and H, at 450 eV, in a periodic amorphous cell of about 72 metal atoms, made self-consistent at the one k-point (¼, ¼, ¼). Each run begins with a rough one in PBEsol, which in a charged cell gives a BRMIX warning, as it starts from neutral atoms. Every run is a single point at a structure that r²SCAN relaxed in our DFT code, in a cell that a learned potential had quenched. A defect's structure is a minimum from a search about one site. It needn't be the lowest there, nor its charge the stable one. The cell has one defect for about 100 O, and a uniform background cancels any charge. Its O are matched to the perfect film's by the least movement, which also names any vacant site, and a distance from the defect is from the nearest of that site and its H. r²SCAN and LAK are meta-GGAs, and HSE06 is a screened hybrid. A shift is a core electron's binding energy, as XPS sees it, less its element's mean in the perfect cell. An initial-state shift has no hole, and is that of the depth of r²SCAN's 1s level, for the metals too. A shift with the hole comes from the cost in total energy of taking an electron from one atom's O 1s, In 3d, Ga 2p or Zn 2p shell and out of the cell, while the valence electrons relax, without spin, and the atoms and the other core electrons are held. That cost less the 1s level's depth is set against its mean over eight O, or two atoms of that metal, drawn at random from the perfect cell, and the difference is added to the initial-state shift. A defect's cell is aligned with the perfect one on the levels of the half of the atoms that lie furthest from the defect. The atoms described are any hydroxyl's O, the nearest metal to any H on metal and, where electrons are trapped, the nearby metal or pair of metals whose spheres gain most s electrons in r²SCAN. Beside an H, those must also match the metals that hold the electrons in our DFT code. If that leaves no O or no metal, the most changed one is added, which is that within 4 Å whose 1s level the defect moves most, up or down. In, Ga and Zn count as bonded to O within 2.65, 2.35 and 2.5 Å, and to H within 2.45, 2.2 and 2.25, and H to O within 1.3.", "film's_making": "The film is modelled by 8 cubic, periodic and stoichiometric cells of 168 atoms, with no surface and no hydrogen of their own. A learned potential cooled each from a melt, at 10 K/ps from 1,900 to 700 K, in a swollen box that it then released, which left it less dense, with wider voids. r²SCAN relaxed the cells to zero pressure, though a cube keeps a shear stress of about 1 GPa, and aged them: it put a vacancy (neutral, and +2) or a proton at each O, or a hydride beside each metal atom, relaxed, undid that and relaxed again, and kept any form that was over 0.04 eV lower with no O–O or metal–metal bond. A wider search can still find lower ones. A sputtered or ALD film isn't made so, and its structure may differ.", "known_errors": "An initial-state shift can have the wrong sign beside a defect: in our first 450 or so defects, r²SCAN's hole added 0.4 to 1.0 eV at a hydroxyl, and took 0.3 to 1.0 eV from a metal with trapped electrons, 0.2 ± 0.1 from a hydride's metal and 0.1 ± 0.2 from an O beside a vacancy. Beside a charged defect that was alone, with no free carriers, the shifts would be roughly 0.2 eV higher for each positive charge and lower for each negative one, which can be 100% of them, and that isn't added. The few drawn atoms leave the zero of the shifts with a hole unsure by about 0.04 eV, or 8% of a shift of 0.5 eV. In five defects' cells, a cutoff of 600 eV or four k-points moved r²SCAN's shifts by at most 0.01 eV, or 2% of their mean size. Between gases, such shifts were within about 5% of those of PySCF with all electrons, though each metal had only two or three gases. No larger cell was tried, and no second code has repeated a film.", "lab_check": "Against hydroxyls' measured O 1s shifts in eight crystalline hydroxides and oxyhydroxides, r²SCAN's were 14% (0.16 eV) off on average, mostly too small, which passes our bar of 25%. LAK's and HSE06's were 12% off. In amorphous InGaZnO₄, ZnGa₂O₄ and ZnAl₂O₄, seven separations of O 1s from a metal's line, less the same in that metal's own oxide, were 92% (0.23 eV) off in r²SCAN, which misses that bar, though the sources themselves scatter by 0.1 to 0.3 eV. The shifts of metal–metal bonds in GaSe and InSe had the right sign and were 33% too small, but are too few for a test. No shift at a vacancy or a hydride was checked.", "series": "XPS shifts: oxygen vacancies in amorphous InGaZnO₄ of low density (5.24 g/cm³)", "cell": {"name": "cell 7, site 77", "atoms_with_no_defect": "In24 Ga24 Zn24 O96", "side_Å": 13.43, "film's_density_g/cm³": 5.24}, "charge": "+2", "metals_about_the_vacant_site_in_the_perfect_film": "InGaZn", "atoms_within_4_Å_of_the_defect_or_described_below,_by_their_numbers_in_this_cell,_xyz_in_Å": "the vacant site: 0.00 0.00 0.00; Zn 57: -0.93 -1.70 -1.14; O 119: 0.59 -2.68 -0.90; O 83: -1.46 -0.55 -2.51; O 97: 2.94 -0.27 -0.46; O 103: 1.36 -2.11 1.66; Ga 36: 2.63 -0.85 1.25; O 118: -1.13 2.65 1.07; O 146: 0.75 2.24 -2.03; Zn 63: -0.92 1.26 -2.97; In 6: -0.69 3.22 -0.81; O 157: -2.50 -2.30 -0.12; O 132: 2.07 0.34 2.68; Zn 55: 2.83 1.65 -1.00; Zn 60: -0.71 2.08 2.84; O 126: -2.22 2.35 -1.92; O 94: -0.52 0.37 3.73; Zn 71: 0.61 -3.69 0.72; O 72: 2.76 2.55 0.76; In 18: 0.96 -1.35 3.55; O 147: -3.77 0.68 0.99", "about_this_form": ["This form is a minimum in r²SCAN, but not in HSE06. Relaxing it in HSE06 in our DFT code led to another structure, with a move of 0.5 Å and a formation energy about 0.1 eV lower. All values here, HSE06's included, are at r²SCAN's structure.", "The film doesn't go back once this defect is undone, so its changes include a lasting rearrangement."], "atoms": [{"line": "O 1s of atom 119", "is": "the most changed O within 4 Å", "neighbours_(and_how_many_O_each_metal_has)": "Zn at 1.83 Å (3 O), Zn at 1.86 Å (4 O), Zn at 1.91 Å (4 O)", "from_the_defect_Å": 2.89, "in_the_perfect_film": "Zn at 1.90 Å (4 O), Ga at 1.92 Å (4 O), Zn at 2.02 Å (4 O), Zn at 2.04 Å (4 O)", "moved_from_there_Å": 0.15, "initial-state_shift_in_r²SCAN_eV": -0.83, "of_which_the_change_from_the_perfect_film_eV": -0.93, "shift_with_the_hole_eV": {"r²SCAN": -0.97, "LAK": -1.01, "HSE06": -1.07}}, {"line": "In 3d of atom 18", "is": "the most changed metal within 4 Å", "neighbours": "O at 2.07, 2.14, 2.16, 2.20, 2.28 and 2.60 Å; nearest metal Ga at 2.88 Å", "from_the_defect_Å": 3.92, "in_the_perfect_film": "O at 2.04, 2.07, 2.14, 2.19 and 2.20 Å; nearest metal In at 3.11 Å", "moved_from_there_Å": 0.41, "initial-state_shift_in_r²SCAN_eV": 0.43, "of_which_the_change_from_the_perfect_film_eV": 0.67, "shift_with_the_hole_eV": {"r²SCAN": 0.34, "LAK": 0.39, "HSE06": 0.36}}], "other_atoms_within_4_Å": {"columns": "the atom (and its neighbours), its distance from the defect in Å, its initial-state shift in r²SCAN, and the change in that from the perfect film, in eV", "rows": ["Zn 57 (3 O, was 4 O) 2.25 0.19 0.47", "O 83 (GaZn2) 2.95 -0.23 0.15", "O 97 (Ga2Zn) 2.99 0.38 -0.04", "O 103 (InGaZn) 3.00 -0.14 0.14", "Ga 36 (4 O) 3.04 0.20 0.36", "O 118 (In2Zn, was In3Zn) 3.07 -0.16 -0.40", "O 146 (In2Zn2) 3.12 0.33 -0.01", "Zn 63 (4 O) 3.35 -0.18 -0.35", "In 6 (5 O, was 4 O) 3.40 -0.24 -0.20", "O 157 (In2Zn2, was In2Zn) 3.40 -0.13 0.13", "O 132 (In2GaZn, was In2Zn) 3.40 -0.06 0.79", "Zn 55 (4 O) 3.42 0.39 0.32", "Zn 60 (4 O) 3.59 0.00 -0.24", "O 126 (In2Zn) 3.76 -0.62 -0.42", "O 94 (In2GaZn, was InGaZn) 3.79 0.39 0.47", "Zn 71 (4 O) 3.81 -0.22 -0.44", "O 72 (In2Zn2) 3.83 -0.18 0.02", "O 147 (In2Ga) 3.96 -0.18 -0.14"]}, "initial-state_shifts_in_r²SCAN_of_the_cell's_95_O": {"mean_change_from_the_perfect_film_of_the_12_within_4_Å_eV": -0.02, "greatest_eV": {"here": 1.07, "at_the_same_sites_in_the_perfect_film": 0.86}, "number_over_+0.8_eV": {"here": 3, "at_the_same_sites_in_the_perfect_film": 1}}, "rough_addition_to_the_shifts_beside_the_defect_if_it_were_alone,_with_no_background_or_free_carriers,_as_a_point_charge_in_the_film's_calculated_static_permittivity_eV": 0.5, "mean_seconds_for_one_hole_on_16_vCPUs,_with_the_last_two_starting_from_r²SCAN's_orbitals": {"the start in PBEsol": 292, "r²SCAN": 488, "LAK": 618, "HSE06": 2486}, "run_times": ["r²SCAN ground state, with core levels and field gradients, in VASP, 2 runs (167 to 168 atoms): 525 to 767 s each on 16 vCPUs (AMD EPYC).", "single points with a core hole in r²SCAN, then LAK, then HSE06, in VASP, 2 runs (167 atoms): 3,183 to 4,586 s each on 16 vCPUs (AMD EPYC).", "LAK ground state, with core levels and field gradients, in VASP (167 atoms): 939 s on 16 vCPUs (Intel Xeon).", "HSE06 ground state, with core levels and field gradients, in VASP (167 atoms): 4,963 s on 16 vCPUs (AMD EPYC)."]}